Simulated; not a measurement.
{"title": "Diffusion of Sn through ZrC, by Zr vacancies", "series": ["Guests in ZrC, on the Zr site", "Sn in conducting carbides, on a metal's site"], "method": "Plane-wave PAW DFT in our DFT code, in a neutral periodic cell of the ideal crystal, of fixed size, at 0 K, with no zero-point energy or spin–orbit coupling. The learned potentials PET-MAD-S 1.6 and PET-OMat-S 1.0 proposed starting structures, and give none of the values. r²SCAN relaxed them with quicker settings: a 2×2×2 k-mesh, a smearing of 0.2 eV, coarser grids, larger cores for a host's late metals, and plane waves that fade out around 390 eV. r²SCAN's energies are single points at those structures, on a 5×5×5 mesh (interpolated from a coarser one) with that cutoff at 390 eV and a search for lower electronic and magnetic states, and are extrapolated from a smearing of 0.1 eV to none. PBEsol, RPBE and optB86b-vdW gave single points on the coarse mesh, with spin only where r²SCAN has moments and with those structures stretched to each one's own lattice, and take r²SCAN's correction for the mesh.", "search": "As the barrier was high, each potential led a search of its own. In the one that is kept, the potential found 146 forms and tried 466 paths between them. Over both, r²SCAN made 110 relaxations, screened the saddles that could matter by single points, and made 85 climbing-image elastic bands, from bent starts. No saddle's vibrations were calculated. The search allows one vacancy, within 6.0 Å of the guest, and at most one host atom on a wrong site, so it leaves out clusters of vacancies. This is diffusion through the perfect lattice, while in a real film grain boundaries are often much faster.", "definitions": "The migration barrier is the highest saddle of the lowest path found on which the guest can travel without end, over the defect's lowest form. The pair has to travel as a whole, so the vacancy must also get round the guest, or leave it and come back. A binding energy is positive where the two attract. The activation energies are the highest saddle over the lone guest on its site, with and without the cost of making the vacancy, and hold at low temperature while few guests are paired. But where a vacancy costs less than the binding energy, most guests on these sites are paired in equilibrium, so the one with equilibrium vacancies counts from the pair, and equals the migration barrier. Clusters aren't allowed for. A guest that prefers another sort of site has to pay that difference too. A removed host atom goes to a reservoir at either of two limits. Each is where the host meets that pure element (hexagonal close-packed Zr; diamond) or, if that comes first, where the other element's vacancies cost nothing. Each method has its own limits, which are named as in r²SCAN. These are outer bounds, which ignore antisites, the host's other compounds and any that the guest would form. A relaxation volume is by how much the defect would swell a free crystal, and directions are on the conventional cell's three axes.", "known_errors": "Against measurements, the main method's activation energies with equilibrium vacancies, taken at a pure element's chemical potential or midway between the two and not at these records' narrower limits, were 51% off on average (2.25 eV, and at worst 101% too high, for Mo in MoSi₂) for 10 cases in TiC, ZrC, NbC, NiAl, MoSi₂, TiSi₂, CoSi₂ and TiN, and 9 were too high. That misses our mark for the values. The other functionals erred alike. The cell's size and the search's limits explain a part. The rest, which wasn't tested, is probably that real samples are off stoichiometry, and diffuse by clusters of defects or along boundaries. So diffusion in a real film may be many decades faster. The barrier wasn't checked apart from the other terms. In tests, a final mesh 1.6 times as dense moved 9 barriers by 0.01 eV on average (0.4% of their size, and 0.03 eV at most), and 21 vacancies' formation energies by 0.03 eV on average (1.4% of their size, and 0.13 eV at most). Cells of twice the size moved 14 barriers by 0.09 eV on average (3.0% of their size, and 0.39 eV at most), and 12 vacancies' formation energies by 0.07 eV on average (2.3% of their size, and 0.29 eV at most). VASP in our DFT code's place moved 7 barriers by 0.01 eV on average (0.3% of their size, and 0.02 eV at most), and 4 vacancies' formation energies by 0.01 eV on average (0.3% of their size, and 0.02 eV at most). The search can miss a lower path or form. Of 53 routes that a test searched again, twice as hard and with other potentials, 4 ended with a saddle or a resting form over 0.1 eV lower, and 2 with one that much higher, by up to 23% of the barrier. Binding energies are less sure in proportion. The denser mesh moved 7 of them by 0.03 eV on average (9% of their size, and 0.06 eV at most), and the larger cells moved 10 by 0.04 eV (10%, and 0.14 eV at most).", "doubts": ["Some of these results are doubtful; see the notes after them."], "host": {"name": "ZrC", "structure": "rock salt", "space_group": "Fm-3m (225)", "r²SCAN lattice constants, Å": [4.712, 4.712, 4.712], "r²SCAN bulk modulus, GPa": 230, "supercell": "128 sites, at least 13.33 Å from their images", "formation energy, eV per atom": {"r²SCAN": -1.06, "RPBE": -0.92, "optB86b-vdW": -0.99}, "r²SCAN mean Bader charges, e": {"Zr": 2.0, "C": -2.0}, "r²SCAN chemical potentials, in eV from the pure elements'": {"Zr-rich (where C vacancies cost nothing)": {"Zr": -0.98, "C": -1.14}, "C-rich": {"Zr": -2.13, "C": 0.0}}}, "values": {"migration barrier, eV": {"r²SCAN": 5.11, "RPBE": 4.91, "optB86b-vdW": 5.03}, "vacancy's formation energy, eV": {"against pure Zr": {"r²SCAN": 8.07, "RPBE": 7.06, "optB86b-vdW": 8.17}, "Zr-rich (where C vacancies cost nothing)": {"r²SCAN": 7.08, "RPBE": 6.09, "optB86b-vdW": 7.38}, "C-rich": {"r²SCAN": 5.94, "RPBE": 5.21, "optB86b-vdW": 6.19}}, "activation energy with equilibrium vacancies, eV": {"Zr-rich (where C vacancies cost nothing)": {"r²SCAN": 10.16, "RPBE": 8.96, "optB86b-vdW": 10.09}, "C-rich": {"r²SCAN": 9.02, "RPBE": 8.08, "optB86b-vdW": 8.9}}, "the lone vacancy": "It rebuilds itself, which gains 1.78 eV in r²SCAN with the quicker settings. Empty or shared sites: Zr, C, C. An atom of C lies off the sites, 1.35 Å from an atom of C. An atom of C lies off the sites, 1.35 Å from an atom of C.", "binding energy of the lowest pair, eV": {"r²SCAN": 2.04, "RPBE": 2.04}, "the path's highest hop that moves the guest": {"in which": "an atom of C moves 2.43 Å and the guest moves 1.05 Å", "its top over the lowest pair, eV": {"r²SCAN": 3.43, "RPBE": 3.51, "optB86b-vdW": 3.49}}, "directions": "That barrier is for travel in all three dimensions."}, "rates": {"about": "Each is log₁₀ of a rate in s⁻¹, as ν exp(−E/kT) with that functional's energy. ν is 2.6 THz, the frequency in a sine-shaped well of the limiting hop's r²SCAN height, length and mass. That leaves out the entropy and the number of equivalent hops, which can add two or more decades, and an error of 0.1 eV is 0.75 decades at 400 °C.", "one pair's passages over the highest saddle": {"100 °C": {"r²SCAN": -56.7, "RPBE": -53.9, "optB86b-vdW": -55.6}, "400 °C": {"r²SCAN": -25.9, "RPBE": -24.3, "optB86b-vdW": -25.3}, "800 °C": {"r²SCAN": -11.6, "RPBE": -10.6, "optB86b-vdW": -11.2}}}, "the lowest form, in r²SCAN": {"form": "The guest is on a site of Zr, 0.03 Å from its centre. Empty or shared sites: C (2.4 Å from the guest), C (2.4 Å from the guest), Zr (3.4 Å from the guest). An atom of C (4.0 Å from the guest) lies off the sites, 1.46 Å from an atom of C. An atom of C (4.0 Å from the guest) lies off the sites, 1.46 Å from an atom of C.", "guest's nearest atoms' distances, Å": {"C": [2.35, 2.35, 2.42, 2.42]}, "guest's Bader charge, e": 0.72, "guest's Bader volume, Å³": 22.0, "guest's moment, μB": 0.0, "relaxation volume, Å³": -2.3, "atoms around the guest (x y z from it, Å)": "C 0.00 -2.35 0.04; C 0.01 0.04 -2.35; C -2.42 0.04 0.04; C 2.42 0.04 0.05; Zr 0.00 -2.31 -2.31; Zr -2.37 0.02 -2.33; Zr 2.37 -2.33 0.02; Zr -2.38 -2.34 0.03; Zr 2.38 0.03 -2.34; Zr -2.42 0.02 2.35; Zr 2.43 2.35 0.02; Zr 0.01 2.36 -2.44; Zr 0.00 -2.44 2.36; Zr -2.43 2.37 0.00; Zr 2.44 0.00 2.37"}, "the highest saddle, in r²SCAN": {"on a hop in which": "an atom of Zr moves 3.41 Å", "guest's nearest atoms' distances, Å": {"C": [2.36, 2.39, 2.41, 2.47, 2.48]}, "guest's Bader charge, e": 1.05, "guest's Bader volume, Å³": 18.1, "guest's moment, μB": 0.0, "relaxation volume, Å³": 2.3}, "path": {"about": "Energies here are r²SCAN's with the quicker settings, over form A, which is the lowest with the final ones. These hops can be repeated without end, and each round advances the guest by 2.36 Å along [0 0 1] on average.", "forms": {"A": {"energy, eV": 0.0, "form": "The guest is on a site of Zr, 0.03 Å from its centre. Empty or shared sites: C (2.4 Å from the guest), C (2.4 Å from the guest), Zr (3.4 Å from the guest). An atom of C (4.0 Å from the guest) lies off the sites, 1.46 Å from an atom of C. An atom of C (4.0 Å from the guest) lies off the sites, 1.46 Å from an atom of C."}, "B": {"energy, eV": 0.19, "form": "The guest is on a site of Zr, 0.02 Å from its centre. Empty or shared sites: C (2.4 Å from the guest), C (2.4 Å from the guest), Zr (3.4 Å from the guest). An atom of C (4.1 Å from the guest) lies off the sites, 1.35 Å from an atom of C. An atom of C (4.1 Å from the guest) lies off the sites, 1.35 Å from an atom of C."}, "C": {"energy, eV": 1.26, "form": "The guest is on a site of Zr, 0.08 Å from its centre. Empty or shared sites: C (2.3 Å from the guest), Zr (3.3 Å from the guest). An atom of C (4.0 Å from the guest) lies off the sites, 1.34 Å from an atom of C."}, "D": {"energy, eV": 4.13, "form": "The guest is on a site of Zr, 0.1 Å from its centre. Empty or shared sites: C (2.3 Å from the guest), Zr (3.2 Å from the guest), C (5.2 Å from the guest). An atom of C (4.1 Å from the guest) lies off the sites, 1.34 Å from an atom of C. An atom of C (6.0 Å from the guest) lies off the sites, 1.43 Å from an atom of C."}, "E": {"energy, eV": 3.84, "form": "The guest is on a site of Zr, 0.09 Å from its centre. Empty or shared sites: C (2.3 Å from the guest), Zr (3.3 Å from the guest), C (5.2 Å from the guest). An atom of C (4.1 Å from the guest) lies off the sites, 1.34 Å from an atom of C. An atom of C (5.8 Å from the guest) lies off the sites, 1.54 Å from an atom of C."}, "F": {"energy, eV": 3.59, "form": "The guest is on a site of Zr, 0.13 Å from its centre. Empty or shared sites: C (2.4 Å from the guest), Zr (4.7 Å from the guest), C (5.3 Å from the guest). An atom of C (4.8 Å from the guest) lies off the sites, 1.55 Å from an atom of C. An atom of C (5.7 Å from the guest) lies off the sites, 1.34 Å from an atom of C."}, "G": {"energy, eV": 3.81, "form": "The guest is on a site of Zr, 0.15 Å from its centre. Empty or shared sites: C (2.4 Å from the guest), Zr (4.7 Å from the guest), C (5.4 Å from the guest), C (5.4 Å from the guest). An atom of C (4.8 Å from the guest) lies off the sites, 1.28 Å from an atom of C. An atom of C (5.7 Å from the guest) lies off the sites, 1.34 Å from an atom of C. An atom of C (5.8 Å from the guest) lies off the sites, 1.28 Å from an atom of C."}, "H": {"energy, eV": 3.84, "form": "The guest is on a site of Zr, 0.11 Å from its centre. Empty or shared sites: C (2.4 Å from the guest), Zr (4.7 Å from the guest), C (5.3 Å from the guest). An atom of C (5.0 Å from the guest) lies off the sites, 1.43 Å from an atom of C. An atom of C (5.7 Å from the guest) lies off the sites, 1.33 Å from an atom of C."}, "I": {"energy, eV": 1.28, "form": "The guest is on a site of Zr, 0.09 Å from its centre. Empty or shared sites: C (2.3 Å from the guest), Zr (4.6 Å from the guest). An atom of C (5.6 Å from the guest) lies off the sites, 1.34 Å from an atom of C."}, "J": {"energy, eV": 1.24, "form": "The guest is on a site of Zr, 0.09 Å from its centre. Empty or shared sites: C (2.3 Å from the guest), Zr (3.3 Å from the guest). An atom of C (3.4 Å from the guest) lies off the sites, 1.49 Å from an atom of C."}, "K": {"energy, eV": 0.87, "form": "The guest is on a site of Zr, 0.13 Å from its centre. Empty or shared sites: C (2.3 Å from the guest), Zr (3.4 Å from the guest). An atom of C (3.7 Å from the guest) lies off the sites, 1.33 Å from an atom of C."}, "L": {"energy, eV": 2.72, "form": "The guest is on a site of Zr, 0.35 Å from its centre. Empty or shared sites: C (2.6 Å from the guest), Zr (3.7 Å from the guest). An atom of C (2.2 Å from the guest) lies off the sites, 1.29 Å from an atom of C."}, "M": {"energy, eV": 2.52, "form": "The guest lies off the sites, 0.85 Å from the nearest. Empty or shared sites: Zr (0.8 Å from the guest), C (1.5 Å from the guest), Zr (2.9 Å from the guest). An atom of C (2.3 Å from the guest) lies off the sites, 1.33 Å from an atom of C."}, "N": {"energy, eV": 3.03, "form": "The guest lies off the sites, 0.93 Å from the nearest. Empty or shared sites: Zr (0.9 Å from the guest), C (1.6 Å from the guest), Zr (2.4 Å from the guest). An atom of C (2.1 Å from the guest) lies off the sites, 1.29 Å from an atom of C."}, "O": {"energy, eV": 1.17, "form": "The guest is on a site of Zr, 0.11 Å from its centre. Empty or shared sites: C (2.3 Å from the guest), Zr (3.2 Å from the guest). An atom of C (4.5 Å from the guest) lies off the sites, 1.34 Å from an atom of C."}, "P": {"energy, eV": 0.76, "form": "The guest is on a site of Zr, 0.08 Å from its centre. Empty or shared sites: C (2.3 Å from the guest), Zr (3.4 Å from the guest), C (5.3 Å from the guest). An atom of C (3.2 Å from the guest) lies off the sites, 1.48 Å from an atom of C. An atom of C (3.9 Å from the guest) lies off the sites, 1.5 Å from an atom of C."}}, "hops": [{"from": "A", "to": "B", "in which": "an atom of C moves 0.4 Å and an atom of C moves 0.39 Å", "top, eV": 0.29}, {"from": "B", "to": "C", "in which": "an atom of C moves 2.69 Å and an atom of C moves 1.41 Å", "top, eV": 1.84}, {"from": "C", "to": "D", "in which": "an atom of C moves 1.68 Å", "top, eV": 4.71}, {"from": "D", "to": "E", "in which": "an atom of C moves 0.62 Å", "top, eV": 4.22}, {"from": "E", "to": "F", "in which": "an atom of Zr moves 3.41 Å", "top, eV": 5.07}, {"from": "F", "to": "G", "in which": "an atom of C moves 1.29 Å", "top, eV": 4.0}, {"from": "G", "to": "H", "in which": "an atom of C moves 1.09 Å", "top, eV": 4.0}, {"from": "H", "to": "I", "in which": "an atom of C moves 1.65 Å", "top, eV": 4.48}, {"from": "I", "to": "H", "in which": "an atom of C moves 1.65 Å", "top, eV": 4.48}, {"from": "H", "to": "G", "in which": "an atom of C moves 1.09 Å", "top, eV": 4.0}, {"from": "G", "to": "F", "in which": "an atom of C moves 1.29 Å", "top, eV": 4.0}, {"from": "F", "to": "E", "in which": "an atom of Zr moves 3.41 Å", "top, eV": 5.07}, {"from": "E", "to": "D", "in which": "an atom of C moves 0.62 Å", "top, eV": 4.22}, {"from": "D", "to": "C", "in which": "an atom of C moves 1.68 Å", "top, eV": 4.71}, {"from": "C", "to": "J", "in which": "an atom of C moves 0.74 Å", "top, eV": 1.66}, {"from": "J", "to": "K", "in which": "an atom of C moves 0.74 Å and an atom of C moves 0.61 Å", "top, eV": 1.46}, {"from": "K", "to": "L", "in which": "an atom of C moves 1.61 Å and an atom of C moves 1.26 Å", "top, eV": 3.7}, {"from": "L", "to": "M", "in which": "an atom of C moves 2.43 Å and the guest moves 1.05 Å", "top, eV": 3.5}, {"from": "M", "to": "N", "in which": "an atom of C moves 0.91 Å", "top, eV": 3.52}, {"from": "N", "to": "O", "in which": "the guest moves 2.34 Å", "top, eV": 3.22}, {"from": "O", "to": "P", "in which": "an atom of C moves 2.05 Å and an atom of C moves 1.03 Å", "top, eV": 2.87}, {"from": "P", "to": "A", "in which": "an atom of C moves 2.82 Å", "top, eV": 1.94}]}, "notes_on_the_results": {"doubts": ["The search stopped with hops still untried that might give a lower path."]}, "run_times": ["r²SCAN relaxation of the perfect supercell, in our DFT code (128 atoms): 56 s on 16 vCPUs (AMD EPYC).", "r²SCAN single points at the full cutoff, on the fine mesh with a search for lower electronic states, and on the coarse mesh, in our DFT code (128 atoms): 667 s on 16 vCPUs (AMD EPYC).", "single points in PBEsol, RPBE, optB86b-vdW, in our DFT code (128 atoms): 83 s on 8 vCPUs (AMD EPYC).", "relaxations of a reference crystal or molecule in each functional, in our DFT code, 8 runs (2 to 8 atoms): 4 to 49 s each on 8 vCPUs (AMD EPYC).", "a search for forms and paths with the learned potential PET-OMat-S 1.0, which only proposes structures (127 atoms): 5,511 s on 8 vCPUs (AMD EPYC).", "a stretch of the search for the lowest path, which is many r²SCAN relaxations and elastic bands, in our DFT code, 2 runs (127 atoms): 1,049 to 1,109 s each on one H100.", "a search for forms and paths with the learned potential PET-MAD-S 1.6, which only proposes structures (127 atoms): 17,142 s on 8 vCPUs (AMD EPYC 9755).", "r²SCAN single points at the full cutoff, on the fine mesh with a search for lower electronic states, and on the coarse mesh, in our DFT code, 6 runs (127 to 128 atoms): 28 to 35 s each on one H100.", "single points in PBEsol, RPBE, optB86b-vdW, in our DFT code, 3 runs (127 to 128 atoms): 10 to 22 s each on one H100.", "a search for single sites' forms with the learned potential PET-OMat-S 1.0, which only proposes structures, 2 runs (127 to 128 atoms): 90 to 346 s each on 4 vCPUs (AMD EPYC).", "r²SCAN relaxations of one site, in our DFT code, 2 runs (127 to 128 atoms): 75 to 669 s each on 8 vCPUs (AMD EPYC, AMD EPYC 9755)."]}